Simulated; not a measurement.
{"formula": "Rb4TlNp3Se8", "space_group": "R-3m", "property": "magnetic ground state among collinear orders", "method": {"name": "r²SCAN+rVV10", "program": "dft", "known_error": "On compounds of Ce, Yb and the actinides in our tests, it told rightly whether a magnet has a net moment or is an antiferromagnet in 29 of 41, and gave moments to 30 of 43 that have no magnetic order."}, "notes": ["The moments are spins alone, and a site's is that within a sphere whose radius is about 0.4 of its atom's shortest bond.", "A label such as Se1 counts that element's sites, in the structure's order.", "The values with spin–orbit coupling rest on a further run, with no atom moved and the spins started along c. All the others leave it out. A small change in an actinide's spin doesn't show that the coupling matters little.", "A partly filled 5f shell has several states in r²SCAN, and a calculation can end in one that is up to 0.1 eV per atom above the lowest, with another gap and another ranking of the magnetic orders.", "The moments on neptunium are the spins alone, without the orbital moment, which opposes the spin and is usually as large or larger. The real moments on neptunium, and their order, may be quite different, or they may vanish.", "r²SCAN+rVV10 can give a metal moments that are too large, or that the real one lacks, and can choose the wrong order."], "caution": "Some of these results are doubtful; see the notes after them.", "values": {"magnetic_order": "antiferromagnetic", "kind_of_order_is_decided_in_this_method": false, "net_moment_μB_per_formula_unit": 0.0, "site_moments_μB": {"Tl": [0.07, -0.07], "Np": [3.48, -3.48], "Se1": [0.08, -0.08], "Se2": [0.1, -0.1]}, "with_spin_orbit": {"sizes_of_spin_moments_μB": {"Np": 3.2}}, "without_it_on_the_same_k_points": {"sizes_of_spin_moments_μB": {"Np": 3.49}}, "list_of_orders": [{"order": "the ground state's order (spins opposed in none of the Np–Np pairs at 4.37 Å and all at 8.17 Å)", "energy_meV_per_magnetic_atom": -107}, {"order": "spins opposed in 2/3 of the Np–Np pairs at 4.37 Å and 2/3 at 8.17 Å", "energy_meV_per_magnetic_atom": -75}, {"order": "spins opposed in 2/3 of the Np–Np pairs at 4.37 Å and 1/3 at 8.17 Å", "energy_meV_per_magnetic_atom": -73}, {"order": "parallel spins", "energy_meV_per_magnetic_atom": 0}]}, "structure": {"cell": {"a": 8.692, "c": 23.454}, "sites": [["Rb", "3a", 0, 0, 0], ["Rb", "9e", 0.5, 0, 0], ["Tl", "3b", 0, 0, 0.5], ["Np", "9d", 0.5, 0, 0.5], ["Se", "6c", 0, 0, 0.2332], ["Se", "18h", 0.1574, 0.8426, 0.1005]], "relaxed_in": "r²SCAN+rVV10", "starting_structure": "a calculated one from the Alexandria database"}, "ground_state": {"method": "r²SCAN+rVV10", "program": "dft", "energy_above_hull_meV_per_atom": 16}, "notes_on_the_results": {"notes": ["By their coarse meshes of k-points, the list's energies can be several meV off.", "The magnetic order is undecided, since the states that were compared may fill their orbitals differently. The values are for the one that ends lowest. Spins are parallel out to 7.53 Å, and opposed in all of the Np–Np pairs at 8.21 Å and in none at 8.69 Å. The spins form alternating (001) layers, 7.8 Å apart.", "This is the lowest state found from four collinear starts. The list's distances and energies, per Np, are from rougher runs with fewer k-points, on the structure relaxed from parallel spins. With the two compared states relaxed and with the full k-points, this state lies 119 meV per Np below parallel spins.", "Started afresh as the opposed orders were, parallel spins lie at −107 meV per Np too, with another filling of the orbitals. So the differences from parallel spins in the list aren't couplings of the spins, and the order is in doubt.", "The ground state's Fermi level lies about 0.4 eV below a gap of about 0.8 eV, with 4 holes between them for every 32 atoms. r²SCAN puts the filled 5f levels of neptunium too high and the empty ones too low, which can close a gap.", "Spin–orbit coupling takes the ground state's density of states at the Fermi level from 0.30 to 0.36 per eV per atom."]}}